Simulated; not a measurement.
{"formula": "BaBi(BF4)F6", "space_group": "Pnma", "property": "band gap under pressure", "method": {"name": "r²SCAN, from cells of slightly less and more volume with the shape and atoms relaxed, at 0 K", "program": "dft", "known_error": "In our tests of r²SCAN on nine mostly stiff crystals without moments, the gap's dE/d ln V was on average 1.0 eV from the measured one and its dE/dP 7 meV per GPa, though a soft crystal's error per GPa can be many times that."}, "notes": ["The slopes leave out spin–orbit coupling, which can change them.", "The remaining notes are on the crystal's structure and ground state.", "The gap of a halide in r²SCAN is typically 25 to 35% too narrow, by our tests."], "caution": "Some of these results are doubtful; see the notes after them.", "values": {"gap_slope_with_pressure_meV_per_GPa": null, "gap_slope_with_log_volume_eV": null, "least_direct_gap_slope_with_log_volume_eV": null, "hydrostatic_bulk_modulus_GPa": null}, "structure": {"cell": {"a": 10.812, "b": 6.785, "c": 11.75}, "sites": [["Ba", "4c", 0.2198, 0.25, 0.0932], ["Bi", "4c", 0.4992, 0.25, 0.7889], ["B", "4c", 0.3446, 0.25, 0.4199], ["F", "4c", 0.104, 0.25, 0.8504], ["F", "4c", 0.3011, 0.25, 0.308], ["F", "4c", 0.3964, 0.25, 0.9311], ["F", "4c", 0.4745, 0.25, 0.4193], ["F", "8d", 0.1036, 0.0379, 0.6416], ["F", "8d", 0.1122, 0.5429, 0.2231], ["F", "8d", 0.1979, 0.5821, 0.9765]], "relaxed_in": "r²SCAN", "starting_structure": "a guess, made by putting other elements into another crystal's structure, and relaxing or resizing it with learned potentials"}, "ground_state": {"method": "r²SCAN", "program": "dft", "energy_above_hull_meV_per_atom": 0, "band_gap_eV": 3.45, "band_gap_with_spin_orbit_eV": 3.48, "magnetic_order": "none"}, "notes_on_the_results": {"notes": ["Under pressure the structure rearranges, with atoms moving by up to 0.14 Å, so the numbers that follow may be far off, and don't count as results. With 2% less and more volume (steps of 0.02 in ln V), and the shape and atoms relaxed, the pressure changes by +0.56 and −0.61 GPa, which is a bulk modulus of 29.4 GPa. Each 1% of volume changes a by 0.55%, b by 0.11% and c by 0.34%. The r²SCAN gap changes by −15 meV when squeezed and by −16 meV when stretched. Those make no single slope. The squeezed side alone gives a dE/d ln V of 0.75 eV and the stretched side −0.82, and neither counts as a result. The least direct gap changes by −15 meV when squeezed and by −16 meV when stretched. Those make no single slope. The squeezed side alone gives a dE/d ln V of 0.75 eV and the stretched side −0.82, and neither counts as a result.", "A small strain leads to a lower energy, so the structure may be unstable, and these results are for it with its symmetry kept."]}, "run_times": {"this_property": ["r²SCAN relaxation in a fixed cell, 8 runs (52 atoms, 54 k-points): from 43 s (4 steps) to 2.3 min (6 steps) on 16 vCPUs (Intel Xeon), summing to 13 min.", "r²SCAN single point with band energies, 3 runs (52 atoms, 12 k-points, bands at 19 k-points): 25 to 31 s each on 16 vCPUs (Intel Xeon), summing to 86 s.", "Together these used 3.7 vCPU-hours."]}}